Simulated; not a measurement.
{"formula": "Ga2O3", "space_group": "C2/m", "property": "point defect", "of": {"defect": "interstitial O"}, "method": {"name": "HSE06 supercell at one k-point, with the atoms relaxed from where r²SCAN left them after a search in PBEsol, and corrected for its size, with r²SCAN's changes of energy in a larger supercell of 160 atoms", "program": "VASP 6.6.1, with our DFT code for the band gap and the permittivities, and pydefect 0.10.1 for the correction", "known_error": "This sort of defect wasn't checked systematically, but donors' levels deeper than 0.1 eV were 0.3 eV from measured ones on average, and anion vacancies' 0.5 eV; those tests had no larger supercell and no relaxation in the hybrid."}, "notes": ["Charges from +4 to −2 were calculated, in a supercell of 80 atoms whose images lie 9.5 Å apart. There, at one mean-value k-point, away from Γ, VASP relaxed 53 defect structures with PBEsol, and then, with r²SCAN, the best at each charge that the defect held. A relaxation stops, often at its first step in the second functional, once it is predicted to gain under 4 meV more in the first or 8 meV in the second, and that gain is counted. One that runs out of steps may have up to 50 meV left. The size correction (after Kumagai and Oba) uses a static permittivity of 10.0 to 12.4 by axis.", "Each charge's spin was chosen in PBEsol, at a k-point that splits degenerate levels, so a higher one may be the true one. Only its likeliest places were calculated, so a lower one may have been missed. Only the nearest neighbours are listed, so longer bonds may be left out.", "The remaining notes are on the crystal's structure and ground state.", "The gap in r²SCAN is typically 20 to 30% too narrow, by our tests."], "caution": "Some of these results are doubtful; see the notes after them.", "values": {"host_band_gap_eV": 4.21, "stable_charges": [3, 2, 1, 0, -2], "further_charges_may_be_stable": true, "transition_levels": [{"charges": "+3/+2", "above_valence_band_eV": 0.35, "below_conduction_band_eV": 3.86}, {"charges": "+2/+1", "above_valence_band_eV": 0.43, "below_conduction_band_eV": 3.78}, {"charges": "+1/0", "above_valence_band_eV": 1.22, "below_conduction_band_eV": 2.99}, {"charges": "0/-2", "above_valence_band_eV": 3.38, "below_conduction_band_eV": 0.83}], "capture_of_a_carrier": {"charge_before": 1, "captures": "electron", "zero_phonon_line_eV": 2.99, "relaxation_energy_eV": 1.93, "mean_phonon_energy_meV": 67, "huang_rhys_factor": 28.9, "classical_barrier_to_nonradiative_capture_eV": 0.15, "emission_peak_if_radiative_eV": 1.06, "emission_width_at_300_K_eV": 0.91}}, "structure": {"cell": {"a": 12.255, "b": 3.039, "c": 5.808, "beta": 103.81}, "sites": [["Ga", "4i", 0.0905, 0, 0.2948], ["Ga", "4i", 0.3413, 0, 0.1855], ["O", "4i", 0.1642, 0, 0.6092], ["O", "4i", 0.1733, 0, 0.0635], ["O", "4i", 0.4963, 0, 0.7562]], "relaxed_in": "r²SCAN", "starting_structure": "a measured one from the Crystallography Open Database"}, "ground_state": {"method": "r²SCAN", "program": "our DFT code", "energy_above_hull_meV_per_atom": 0, "magnetic_order": "none"}, "notes_on_the_results": {"notes": ["VASP then relaxed the perfect cell and seven of the defect's structures in HSE06, on the same lattice. The perfect cell's atoms moved by up to 0.01 Å, which gained 0.03 eV, and the defect's structures were given the same moves beforehand. The valence-band top is the perfect cell's highest level, moved by r²SCAN's step from its k-point to the true top. The gap of 4.21 eV is HSE06's by our DFT code on r²SCAN's structure, plus the 0.03 eV by which relaxing widened it at the cell's k-point.", "With r²SCAN, VASP also relaxed the states that are stable or nearly so in a larger supercell, of 160 atoms whose images lie 12.2 Å apart, and corrected them likewise. That changed their energies by +0.11 eV at +3, +0.09 eV at +2, −0.01 eV at +1, −0.03 eV at 0, −0.03 eV at −1 and +0.09 eV at −2. HSE06 wasn't run in that cell, and its energies at those charges are given the same changes.", "As the Fermi level rises through the gap, the defect's charge goes from +3 to +2, then +1, then 0, then −2. (+3/+2) lies 0.35 eV above the valence-band top and 3.86 eV below the conduction-band bottom. (+2/+1) lies 0.43 eV above the valence-band top and 3.78 eV below the conduction-band bottom. (+1/0) lies 1.22 eV above the valence-band top and 2.99 eV below the conduction-band bottom. (0/−2) lies 3.38 eV above the valence-band top and 0.83 eV below the conduction-band bottom. It takes more than one electron at once (negative U), and there the charge −1 lies 0.11 eV higher.", "Counting from the valence-band top, the study from r²SCAN's energies, in HSE06's gap of 4.18 eV on r²SCAN's structure, has (+3/+1) at 0.32 eV; (+1/0) at 1.36 eV; (0/−1) at 3.12 eV; (−1/−2) at 3.16 eV.", "At a charge of −2, it has 3 Ga at 1.96 to 2.00 Å and 1 O at 2.34 Å, and one O atom has moved 1.0 Å away from it. At a charge of 0, it has 1 O at 1.43 Å. At a charge of +1, with one unpaired electron and 62% of the atoms' spin on one O, it has 1 O at 1.35 Å. At a charge of +2, it has 2 O at 1.40 to 1.44 Å. At a charge of +3, with one unpaired electron and 84% of the atoms' spin on two O, it has 2 O at 1.26 to 1.41 Å, and one Ga atom has moved 1.1 Å away from it.", "At a charge of +4 the run of a structure that isn't among the stable ones in r²SCAN didn't finish soundly, and is left out.", "The defect's own relaxation in HSE06 gained 0.26 eV at +3, 0.42 eV at +2, 0.11 eV at +1, 0.22 eV at 0, 0.04 eV at −1 and 0.08 eV at −2.", "At a charge of +1 the defect can capture an electron from the conduction-band bottom, which frees 2.99 eV. The atoms then move, by 3.5 amu^½ Å in mass-weighted distance, and give 1.93 eV to phonons, so the emission peaks at 1.06 eV. Of that relaxation, 0.38 eV is the correction for the cell's size, mostly for the ions' polarisation beyond it. The motion and its forces are only those within the cell. By the forces that set off that motion, the phonons' mean energy is 67 meV, and so the Huang–Rhys factor is 29. That makes the band 0.84 eV wide at half its height in the cold, and 0.91 eV at 300 K. The two states' parabolas cross 0.15 eV up, which is the classical barrier to capture without light. Any error in HSE06's gap passes into these energies. Stiff modes rule the phonons' mean energy, so the Huang–Rhys factor is a lower bound. In our one test, HSE06 put the emission of C in GaN 0.6 eV too low.", "The charge +2 is stable by only 0.04 eV, which is within this method's error, so it may not be stable at all. In the study in r²SCAN, the last hole at a charge of +3 and +2 is bound hardly more deeply, if at all, than one that traps itself in the perfect crystal, which gains 0.67 eV with its self-interaction avoided. So it may belong or pass to the host, and those charges may not be stable. HSE06 often makes so wide a gap too narrow, by a few tenths of an eV or, in the widest, by over 2 eV, so levels may lie further from one edge or both than is given, and one just inside the true gap may be missed."]}, "run_times": {"this_property": ["Our DFT code, r²SCAN single point (10 atoms, 96 k-points): 14 s on 4 vCPUs (Intel Xeon).", "Our DFT code, HSE06 single point with band energies (10 atoms, 72 k-points, bands at 5 k-points): 32 s on 16 vCPUs (Intel Xeon).", "Our DFT code, r²SCAN single point with band energies (10 atoms, 200 k-points, bands at 4 k-points): 5 s on 4 vCPUs (Intel Xeon).", "Our DFT code, r²SCAN DFPT Γ-point phonons, permittivity and Born charges with their ground state (10 atoms, 96 k-points, further k-points of its own for the field's response): 20 s on 16 vCPUs (Intel Xeon).", "pydefect, finite-size charge corrections, 58 runs: 2 to 6 s each on 4 vCPUs, summing to 2.3 min.", "Its runs, timed or not, include those on the perfect crystal, and the semilocal search for the defect's structures."]}}